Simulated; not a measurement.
{"formula": "KAgCrO4", "space_group": "P2_1/m", "property": "effective masses", "method": {"name": "r²SCAN without spin–orbit coupling or phonons, as the bare bands' conductivity masses, averaged over each edge's carriers at 300 K", "program": "The DFT code and BoltzTraP2 26.3.1"}, "notes": ["A carrier's mass is the harmonic mean over directions.", "The distance to the next band is the least at one k-point, among the states within 0.1 eV of the edge.", "Values are capped at 50 mₑ. A heavier mass is only rough, and the interpolation's noise can make it far too light.", "Coordinates of k are in the reciprocal axes of the conventional cell.", "The remaining notes are on the crystal's structure and ground state.", "The gap in r²SCAN is typically 20 to 30% too narrow, by our tests."], "caution": "Some of these results are doubtful; see the notes after them.", "structure": {"cell": {"a": 5.695, "b": 6.165, "c": 7.09, "beta": 111.92}, "sites": [["K", "2e", 0.1992, 0.25, 0.4595], ["Ag", "2e", 0.4254, 0.25, 0.0501], ["Cr", "2e", 0.7814, 0.25, 0.8381], ["O", "2e", 0.0415, 0.25, 0.787], ["O", "2e", 0.8461, 0.25, 0.0844], ["O", "4f", 0.3909, 0.5335, 0.2623]], "relaxed_in": "r²SCAN", "starting_structure": "a calculated one from the Alexandria database"}, "values": {"electron_mass_mₑ": 3.6, "electron_masses_by_direction_mₑ": {"along b": 2.2, "along a": 2.8, "normal to the ab plane": "over 50"}, "electron_density_of_states_mass_mₑ": 4.6, "effective_density_of_conduction_states_at_300_K_per_cm3": 2.4e+20, "conduction_bottom_at": "zone-boundary point k = (0.5, 0, −0.5)", "distance_to_the_next_conduction_band_eV": 0.11, "hole_mass_mₑ": 6.7, "hole_masses_by_direction_mₑ": {"along a": 2.8, "along b": 14, "normal to the ab plane": 37}, "hole_density_of_states_mass_mₑ": 11, "effective_density_of_valence_states_at_300_K_per_cm3": 9.3e+20, "valence_top_at": "near k = (0, 0.23, 0.5)", "distance_to_the_next_valence_band_eV": 0.0}, "ground_state": {"method": "r²SCAN", "program": "dft", "energy_above_hull_meV_per_atom": 41, "magnetic_order": "none"}, "notes_on_the_results": {"notes": ["Electrons, whose edge lies at the zone-boundary point k = (0.5, 0, −0.5): 2.22 mₑ along b, 2.75 along a and 59 normal to the ab plane, with a harmonic mean of 3.61. Their density-of-states mass, with all bands and valleys, is 4.55 mₑ. At the edge's own wavevector, the next band lies 0.28 eV higher. Among the states within 0.1 eV of the edge, that vertical distance falls to about 0.11 eV."], "on_the_method": {"known_error": "We have no test on bands as narrow as its electrons' and holes', whose masses depend strongly on the functional, and whose real carriers often hop as small polarons."}}, "run_times": {"this_property": ["r²SCAN single point with band energies, 4 runs (14 atoms, 48 k-points): from 9 s (bands at 77 k-points) to 26 s (bands at 320 k-points) on 16 vCPUs (Intel Xeon), summing to 68 s.", "r²SCAN single point with band energies, 2 runs (14 atoms, 48 k-points): 16 s (bands at 1 k-point) and 20 s (bands at 19 k-points) on 4 vCPUs (Intel Xeon).", "BoltzTraP2, band interpolation and Boltzmann transport (14 atoms, 6 bands, 346 irreducible k-points): 4 s on 4 vCPUs (AMD EPYC).", "Together these used 21 vCPU-minutes."]}}